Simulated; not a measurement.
{"property": "core-level binding energies and their shifts (XPS)", "surface": "bare rutile TiO₂(110)", "species": "What this step leaves on the surface.", "step": "Dissociative adsorption, on bare rutile TiO₂(110): ZnEt₂ dissociates at its bond to Et", "equation": "ZnEt₂ → ZnEt* + Et*", "notation": "A star marks what is bound to the surface. Et is ethyl.", "molecules": ["ZnEt₂, diethylzinc (DEZ)"], "structure_from": "r²SCAN+rVV10 in our DFT code relaxed it, after a search with a learned potential. In that functional the step's energy is -1.47 eV, where a negative one is downhill. That doesn't show that the step occurs, and the product may have lower forms.", "series": ["Core levels after a step on several surfaces: ZnEt₂ dissociates at its bond to Et, changing the surface"], "slab": "The slab was cut from the bulk crystal, with 3 trilayers, of which the lowest is held. Its back has split water, which stands in for the crystal below. Here its cell has 78 O, 36 Ti, 22 H, Zn and 4 C in all, on 1.15 nm², which makes 0.87 of the added species per nm². Binding on this face swings with the number of layers. On the bare slab, split water is bound about 0.1 eV (8%) more strongly than the mean for six and seven layers, and NH₃ within 2% of it. The slab's highest filled level lies in its lower half, about 0.3 eV inside the upper half's gap.", "definition": "A binding energy is the energy that takes one electron out of that atom's core shell, with the other electrons relaxed and the nuclei held, as in the main line of an X-ray photoelectron spectrum (XPS). It counts from the clean face's vacuum level, with the substrate's own lines held where they are on the clean face, as spectra are aligned in practice. A measured spectrum counts from the sample's Fermi level, and so lies several eV lower, so it's the distances between the lines here, the substrate's included, that compare with one. A shift is this line less the other, so that a positive one is a higher binding energy. Its initial-state part is the change in the depth of the shell's Kohn–Sham level without a hole, and its final-state part is the rest, which is negative where the hole is better screened. Satellites, multiplets and vibrations are left out.", "method": "Plane-wave PAW DFT in VASP 6.6.1, in r²SCAN, HSE06 and PBEsol, all on that one structure, with a cutoff of 450 eV, real-space projectors, Gaussian smearing of 0.05 eV, a shifted 2×2 mesh, and the Coulomb kernel cut off across the vacuum. The PAW files are O, Ti_sv, H, Zn and C. Each energy is the difference of two self-consistent total energies, with and without the hole (ΔSCF). The hole is spherical and has no spin, and the rest of the core is frozen. The runs have no spin. The electron leaves the slab. Our own classical correction turns the thin slab, with a hole in every cell, into a thick solid with one hole. It treats the hole as a charge in a layered dielectric (after Komsa and Pasquarello, Phys. Rev. Lett. 110, 095505, 2013), whose permittivity is the slab's own answer to a field in r²SCAN. With a hole the bands' fillings are held, with few or no empty bands, so VASP's warnings of too few bands and of their order are expected. The energy is minimised until a step gains under 3 meV, or for at most 16 steps (twice, if those still gain over 30), in PBEsol from the ground state's orbitals, and then in each other functional from the last one's. That aims at the state which grows out of the ground state, though where the hole pulls an empty level down, electrons can drift into it. HSE06 took one point of that mesh, plus r²SCAN's change from there to the whole mesh. Charges are Bader's, from critic2, and count the hole's own. They're only a rough guide to a shift, since a hole makes its atom's basin swell, and the border between two atoms of one element moves easily. So a species' gain of Bader electrons overstates what the hole draws from the slab, most of all where its atom is bonded to the surface. A bond here is a distance within about 0.4 Å of the sum of two covalent radii.", "scale": "The calculation gives only differences, so each functional is made to match one measured line of each element, which no shift depends on: Zn 2p3/2 at 1021.8 eV from the Fermi level in zinc (as given by the X-Ray Data Booklet), with HSE06 made to match r²SCAN on ZnMe2 gas instead; C 1s at 290.84 eV in CH4 gas (as given by Wang and Chong, 2025); Ti 2p3/2 at 453.8 eV from the Fermi level in titanium (as given by the X-Ray Data Booklet), with HSE06 made to match r²SCAN on TiCl4 gas instead; O 1s at 539.9 eV in H2O gas (as given by Ozaki et al., 2016). ", "known_errors": "Our lab check was on OH, water and small molecules on oxides, half of them on TiO₂. r²SCAN missed 14 measured shifts between two lines of one element in one sample by 0.30 eV on average, or 11% of their mean size (HSE06 by 0.31 eV and PBEsol by 0.29 eV), and by 1.1 at most, and had the right sign in 14 of the 14 of 0.2 eV or more. It missed 4 distances between lines of unlike elements by 0.34 eV on average, or 0.16% (HSE06 by 0.26 eV and PBEsol by 0.53 eV), and by 0.5 at most. That met our own marks. It had no case like this one, with such a species on this sort of substrate, so these values' errors may be larger. A transition metal's own line in a compound is less sure: r²SCAN missed 6 measured shifts of Ti, Cr, Fe and Co between gases by 0.45 eV on average, or 18% (HSE06 by 0.30 eV). The scale of Zn and Ti is set in a metallic crystal, and carries over to other materials less well. On such scales r²SCAN's binding energies of gases were off from measurements by -0.1 to +0.1 eV for Sn, -1.2 to -0.3 eV for Ti, -1.1 to -0.3 eV for Cr, +0.3 to +0.4 eV for Fe and +0.2 to +0.9 eV for Co (at most 0.3%), and no other element was tested. A distance between such a line and another element's has that error too, and shifts between like compounds should be surer. On the molecules by which we chose the PAW files, r²SCAN's shifts differed on average from those of all-electron PySCF, whose whole core relaxes, by 0.14 eV for Zn (6%; 3 molecules; 0.29 eV in the final-state part alone), 0.05 eV for C (1%; 10 molecules; 0.03 eV in the final-state part alone), 0.09 eV for Ti (3%; 3 molecules; 0.10 eV in the final-state part alone) and 0.03 eV for O (2%; 8 molecules; 0.05 eV in the final-state part alone). In tests on a few insulators and semiconductors, a line moved by 0.03 eV on average and 0.16 at most with the holes twice as far apart, at the same coverage (21 holes, in PBEsol); by 0.03 eV on average and 0.10 at most with a thicker slab (9 holes, in PBEsol); by 0.01 eV on average and 0.08 at most with a finer k-mesh (15 holes, in PBEsol); by 0.03 eV on average and 0.13 at most with a cutoff of 600 eV and exact projectors (9 holes, in r²SCAN). Between our thin slabs of one compound, the distance of the substrate's own lines from each other varies by up to about 0.4 eV (0.7 in SrTiO₃). No shift of a surface species from a free molecule was checked against measurements, and such a one also has the error of the face's vacuum level. The lines are for this coverage, and include the field of the species in the other cells. In three PBEsol tests outside metals, a quarter of the coverage moved a line by 0.14 to 0.37 eV, or 14 to 27% of the species' change to the vacuum level. A line also depends on its structure: bonds 0.02 Å shorter moved one molecule's Hf 4f by 0.22 eV.", "substrate": {"about": "Its own lines are of a hole on one atom near the clean slab's middle, which is only 4 Å under its outermost atoms, moved by their initial-state shifts to the mean of that element's atoms there.", "binding_energy_eV": {"Ti 2p3/2": {"r²SCAN": 463.75, "HSE06": 464.07, "PBEsol": 463.3}, "O 1s": {"r²SCAN": 536.06, "HSE06": 536.14, "PBEsol": 536.12}}, "standard_deviation_of_those_atoms'_levels_in_r²SCAN_eV": {"Ti": 0.2, "O": 0.26}, "electronic_permittivity_in_the_slab's_middle_in_r²SCAN": 6.2, "change_of_the_vacuum_level_from_the_clean_face's_in_r²SCAN_eV": -0.63}, "lines": [{"line": "Zn 2p3/2", "atom": "Zn1", "which_is": "Zn in C2H5Zn, bonded to C, and to 2 O of the surface", "atoms_like_it_with_itself": 1, "bond_lengths_ang": {"C": [1.93], "surface O": [1.94, 2.16]}, "height_over_the_clean_face's_outermost_heavy_atom_ang": 1.1, "binding_energy_eV": {"r²SCAN": 1027.72, "HSE06": 1027.78, "PBEsol": 1027.6}, "shifts": [{"from": "free ZnEt2's Zn bonded to 2 C", "eV": {"r²SCAN": -0.7, "HSE06": -0.63, "PBEsol": -0.77}, "initial-state_part_in_r²SCAN_eV": 0.59, "final-state_part_in_r²SCAN_eV": -1.29}], "in_r²SCAN": {"bader_charge_without_and_with_the_hole_e": [1.02, 1.59], "species'_gain_of_bader_electrons_with_the_hole": 0.22, "correction_for_the_hole's_images_already_included_eV": 2.91}}, {"line": "C 1s", "atom": "C2", "which_is": "C in C2H5, bonded to 2 H and C, and to Ti of the surface", "atoms_like_it_with_itself": 1, "bond_lengths_ang": {"H": [1.1, 1.1], "C": [1.52], "surface Ti": [2.07]}, "height_over_the_clean_face's_outermost_heavy_atom_ang": 1.2, "binding_energy_eV": {"r²SCAN": 288.7, "HSE06": 288.85, "PBEsol": 288.73}, "shifts": [{"from": "free ZnEt2's C bonded to 2 H, C and Zn", "eV": {"r²SCAN": -0.75, "HSE06": -0.62, "PBEsol": -0.88}, "initial-state_part_in_r²SCAN_eV": 0.98, "final-state_part_in_r²SCAN_eV": -1.73}], "in_r²SCAN": {"bader_charge_without_and_with_the_hole_e": [-0.37, -1.2], "species'_gain_of_bader_electrons_with_the_hole": 0.43, "correction_for_the_hole's_images_already_included_eV": 2.85}}, {"line": "C 1s", "atom": "C3", "which_is": "C in C2H5Zn, bonded to 2 H, C and Zn", "atoms_like_it_with_itself": 1, "bond_lengths_ang": {"H": [1.09, 1.09], "C": [1.53], "Zn": [1.93]}, "height_over_the_clean_face's_outermost_heavy_atom_ang": 2.4, "binding_energy_eV": {"r²SCAN": 289.43, "HSE06": 289.43, "PBEsol": 289.56}, "shifts": [{"from": "free ZnEt2's C bonded to 2 H, C and Zn", "eV": {"r²SCAN": -0.03, "HSE06": -0.03, "PBEsol": -0.06}, "initial-state_part_in_r²SCAN_eV": 1.22, "final-state_part_in_r²SCAN_eV": -1.25}], "in_r²SCAN": {"bader_charge_without_and_with_the_hole_e": [-0.23, -1.13], "species'_gain_of_bader_electrons_with_the_hole": 0.19, "correction_for_the_hole's_images_already_included_eV": 3.17}}, {"line": "C 1s", "atom": "C4", "which_is": "C in C2H5, bonded to 3 H and C", "atoms_like_it_with_itself": 1, "bond_lengths_ang": {"H": [1.09, 1.1, 1.1], "C": [1.52]}, "height_over_the_clean_face's_outermost_heavy_atom_ang": 1.7, "binding_energy_eV": {"r²SCAN": 289.92, "HSE06": 289.97, "PBEsol": 289.85}, "shifts": [{"from": "free ZnEt2's C bonded to 3 H and C", "eV": {"r²SCAN": -0.45, "HSE06": -0.4, "PBEsol": -0.56}, "initial-state_part_in_r²SCAN_eV": 1.01, "final-state_part_in_r²SCAN_eV": -1.46}], "in_r²SCAN": {"bader_charge_without_and_with_the_hole_e": [-0.01, -1.14], "species'_gain_of_bader_electrons_with_the_hole": 0.24, "correction_for_the_hole's_images_already_included_eV": 3.01}}, {"line": "C 1s", "atom": "C5", "which_is": "C in C2H5Zn, bonded to 3 H and C", "atoms_like_it_with_itself": 1, "bond_lengths_ang": {"H": [1.09, 1.09, 1.1], "C": [1.53]}, "height_over_the_clean_face's_outermost_heavy_atom_ang": 1.9, "binding_energy_eV": {"r²SCAN": 290.11, "HSE06": 290.13, "PBEsol": 290.08}, "shifts": [{"from": "free ZnEt2's C bonded to 3 H and C", "eV": {"r²SCAN": -0.26, "HSE06": -0.24, "PBEsol": -0.32}, "initial-state_part_in_r²SCAN_eV": 1.16, "final-state_part_in_r²SCAN_eV": -1.42}], "in_r²SCAN": {"bader_charge_without_and_with_the_hole_e": [0.04, -1.1], "species'_gain_of_bader_electrons_with_the_hole": 0.14, "correction_for_the_hole's_images_already_included_eV": 3.08}}, {"line": "Ti 2p3/2", "atom": "Ti6", "which_is": "surface Ti bonded to 5 O, and to C of the species", "atoms_like_it_with_itself": 1, "bond_lengths_ang": {"O": [1.92, 1.96, 1.96, 2.0, 2.37], "species C": [2.07]}, "height_over_the_clean_face's_outermost_heavy_atom_ang": -0.9, "doubt": "Its energy was slow to settle, probably as electrons drifted into a level that the hole pulls down. So every functional's value may include some or all of that transfer, and a measured line may be split, or lie higher. ", "binding_energy_eV": {"r²SCAN": 463.24, "HSE06": 463.29, "PBEsol": 462.89}, "shifts": [{"from": "the substrate's own line", "eV": {"r²SCAN": -0.5, "HSE06": -0.78, "PBEsol": -0.41}, "initial-state_part_in_r²SCAN_eV": -0.64, "final-state_part_in_r²SCAN_eV": 0.14}], "in_r²SCAN": {"bader_charge_without_and_with_the_hole_e": [2.19, 1.96], "correction_for_the_hole's_images_already_included_eV": 2.71}}, {"line": "O 1s", "atom": "O7", "which_is": "surface O bonded to 2 Ti, and to Zn of the species", "atoms_like_it_with_itself": 2, "bond_lengths_ang": {"Ti": [1.85, 1.93], "species Zn": [2.16]}, "height_over_the_clean_face's_outermost_heavy_atom_ang": 0.0, "binding_energy_eV": {"r²SCAN": 535.59, "HSE06": 535.63, "PBEsol": 535.69}, "shifts": [{"from": "the substrate's own line", "eV": {"r²SCAN": -0.47, "HSE06": -0.51, "PBEsol": -0.42}, "initial-state_part_in_r²SCAN_eV": -0.5, "final-state_part_in_r²SCAN_eV": 0.03}], "in_r²SCAN": {"bader_charge_without_and_with_the_hole_e": [-1.13, -0.74], "range_of_the_like_atoms'_initial-state_shifts_from_this_one_eV": [0.0, 0.12], "correction_for_the_hole's_images_already_included_eV": 2.66}}], "agreement_of_the_functionals": {"shifts_whose_sign_they_agree_on": 6, "shifts_whose_sign_they_disagree_on": 0, "other_shifts_within_0.1_eV_of_zero_in_one_or_more": 1, "their_mean_span": "0.16 eV, or 36% of the shifts' mean size"}, "clean_face's_top_atoms'_binding_energies_in_r²SCAN_eV": ["O bonded to 2 Ti, 0.0 Å deep: 535.33", "Ti bonded to 6 O, 1.1 Å deep: 463.20", "O bonded to 3 Ti, 1.1 Å deep: 536.12", "Ti bonded to 5 O, 1.4 Å deep: 463.79", "O bonded to 3 Ti, 2.6 Å deep: 535.43"], "structure": {"about": "In Å, with z along the outward normal. The atoms with lines are numbered, and the rest of the species and the slab's nearest atoms follow.", "cell_ang": [[10.972, 0.0, 0.0], [3.312, 10.46, 0.0], [0.0, 0.0, 24.0]], "atoms": ["Zn1 0.00 0.00 0.00", "C2 -1.33 4.35 0.07", "C3 0.23 -1.36 1.35", "C4 -0.23 5.23 0.64", "C5 -0.15 -2.72 0.76", "Ti6 -1.49 4.30 -2.00", "O7 -1.85 -0.10 -1.11", "H -0.13 -3.52 1.51", "H -1.16 -2.72 0.34", "H 0.56 -3.04 -0.01", "H 1.25 -1.37 1.73", "H -0.42 -1.11 2.19", "H -0.18 5.17 1.73", "H 0.76 4.94 0.27", "H -0.41 6.29 0.39", "H -2.32 4.65 0.42", "H -1.17 3.29 0.33", "Ti -3.12 -0.99 -2.12", "O -0.98 6.14 -2.23", "Ti -0.86 0.86 -2.46", "O 0.39 1.55 -1.09", "O -3.44 4.34 -2.17", "O 0.45 4.11 -2.22", "O -1.97 2.37 -2.25", "O -1.49 4.25 -4.36", "O 0.45 -0.87 -2.16", "O -1.95 -0.12 -3.66", "O 5.21 7.62 -2.22", "Ti 3.27 7.73 -2.53", "O 1.37 7.84 -2.22", "O -4.32 0.65 -2.20", "O -4.31 -1.85 -1.07", "O -5.79 5.13 -1.08", "O -3.38 6.85 -1.09", "O 2.82 5.87 -2.22", "O 2.80 3.36 -1.07", "Ti 0.91 5.95 -2.54", "Ti -3.89 2.53 -2.55", "Ti -2.20 7.74 -2.15", "Ti -4.59 6.00 -2.16", "Ti 1.64 2.49 -2.14"]}, "run_times": ["the ground state of a slab in VASP, in PBEsol and then r²SCAN, with its answer to a field (141 atoms): 2,538 s on 16 vCPUs (Intel Xeon).", "the ground state of a slab in VASP, in PBEsol and then r²SCAN and then HSE06 (141 atoms): 4,567 s on 16 vCPUs (AMD EPYC).", "a core hole of a slab in VASP, in PBEsol and then r²SCAN, 7 runs (141 atoms): 560 to 910 s each on 16 vCPUs (AMD EPYC, Intel Xeon).", "a core hole of a slab in VASP, in PBEsol and then r²SCAN and then HSE06, 7 runs (141 atoms): 2,824 to 3,573 s each on 16 vCPUs (AMD EPYC, Intel Xeon)."]}